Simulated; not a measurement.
{"material": "amorphous Si₉₁Mg₉ oxynitride with 60% N", "family": "silicate glasses and oxynitrides", "design": {"base": "Si", "second": "Mg", "second_percent": 9, "third": null, "third_percent": 0, "fourth": null, "fourth_percent": 0, "nitrogen": 60}, "nominal_atomic_percent": {"Mg": 3.64, "N": 35.7, "O": 23.8, "Si": 36.85}, "method": "One cell of this glass, which learned potentials quenched from the melt and DFT then relaxed. One cell's values scatter about the glass's. Springs kept the hot anions from pairing. So fast a quench leaves more disorder than a real glass has, and the composition may really crystallise or unmix. VASP then calculated the cells in r²SCAN+rVV10 at one k-point, without spin. A cell counts as relaxed if no force is over 0.15 eV/Å. A learned potential proposes how the ions follow a strain or a field, and directions in which it slides are pinned. That can leave one cell's modulus a fifth too high. The moduli are Voigt's averages, an upper bound. Neighbours are counted within 1.32 times the cation's usual distance to its three nearest anions, and their means are over the cations. The mean bond length averages each kind of bond's median. The formation energy is from the elements' crystals and molecules, whose runs had their own cutoff and k-meshes, with no correction. The electrons' responses are plain r²SCAN's. The spectrum is of independent electrons on a finer mesh, with the empty bands raised by HSE06's shift. Tauc's line is fitted where α is 30,000 to 200,000 per cm, and no gap is given where it ends well below the cells' lowest transitions. The index is at 633 nm, from ε∞ in a finite field, with that spectrum's dispersion.", "check_against_measurements": {"summary": "Against measurements on dense films and bulk glasses of oxides and oxynitrides, this method's mean error, and its root-mean-square error in a change, were: density 1% low and 5% (45 cases); Young's modulus 18% low and 21% (29 cases); index 1% high and 3% (34 cases); dielectric constant κ 3% low and 37% (76 cases); Tauc gap 13% low and 23% (31 cases, and 1 with no value). Over amorphous materials of all sorts, they were 1% high and 2% for 50 bond lengths, and 1% high and 13% for 53 coordination numbers. No formation energy or thermal conductivity was compared.", "properties": {"density": {"bar": "met", "least_change_taken_as_resolved": "12%"}, "Young's modulus": {"bar": "missed, with an error in a change of 21% (23% among films), against a bar of 11% and 64% for predicting no change", "least_change_taken_as_resolved": "26%"}, "refractive index": {"bar": "missed, with an error in a change of 4.1% among films, against a bar of 3.5% and 19% for predicting no change", "least_change_taken_as_resolved": "7%"}, "dielectric constant κ": {"bar": "missed, with an error in a change of 37% (45% among films), against a bar of 15% and 90% for predicting no change", "least_change_taken_as_resolved": "57%"}, "Tauc gap": {"bar": "missed, with an error in a change of 23%, against a bar of 9% and 39% for predicting no change", "least_change_taken_as_resolved": "26%"}, "mean bond length": {"bar": "missed, with an error in a change of 2.7% among films, against a bar of 2% and 22% for predicting no change", "least_change_taken_as_resolved": "4%"}, "mean coordination number": {"bar": "missed, with an error in a change of 13% (15% among films), against a bar of 10% and 69% for predicting no change", "least_change_taken_as_resolved": "17%"}}}, "atoms_in_the_cell": {"Mg": 3, "N": 36, "O": 25, "Si": 38}, "density_g_per_cm3": 2.762, "youngs_modulus_gpa": 157.663, "mean_coordination": 4.0, "mean_bond_length_angstrom": 1.728, "formation_energy_ev_per_atom": -1.717, "bulk_modulus_gpa": 81.992, "shear_modulus_gpa": 66.834, "failures": [], "structure_from_the_learned_potential": {"cubic_cell_side_angstrom": 10.723, "positions_angstrom": {"Mg": [[6.963, 6.903, 5.563], [2.893, 9.718, 7.552], [6.138, 10.536, 8.632]], "N": [[2.95, 7.107, 9.477], [0.553, 8.959, 5.466], [5.035, 6.916, 5.117], [9.303, 4.747, 5.693], [0.118, 10.677, 9.464], [5.23, 6.487, 8.388], [5.003, 1.512, 8.777], [9.392, 6.697, 0.906], [4.103, 9.728, 9.194], [2.786, 3.767, 0.265], [7.721, 6.287, 7.347], [10.563, 8.142, 2.639], [7.149, 6.092, 9.984], [5.068, 9.13, 2.58], [5.109, 7.772, 0.294], [9.378, 4.962, 8.895], [3.384, 1.113, 0.372], [1.57, 6.016, 1.702], [3.146, 4.992, 7.229], [0.122, 6.312, 6.844], [8.838, 9.762, 7.906], [6.789, 0.346, 1.097], [4.166, 4.322, 4.53], [9.298, 7.684, 9.071], [0.909, 8.499, 8.235], [4.272, 9.753, 5.159], [2.839, 7.692, 6.715], [9.118, 0.174, 5.416], [0.807, 0.344, 1.492], [0.684, 1.09, 6.759], [0.785, 1.018, 4.328], [2.677, 8.217, 3.878], [6.539, 0.042, 6.641], [7.366, 8.376, 2.116], [6.88, 10.685, 3.919], [1.244, 3.912, 5.451]], "O": [[8.057, 2.56, 4.438], [9.276, 0.659, 2.9], [6.285, 3.899, 8.378], [7.399, 2.079, 9.804], [2.424, 0.856, 8.514], [5.33, 3.138, 0.203], [9.036, 4.644, 3.059], [10.127, 4.069, 0.464], [2.772, 9.234, 0.758], [6.749, 8.556, 8.845], [0.442, 2.736, 8.999], [9.363, 1.348, 0.372], [2.989, 2.377, 5.402], [3.003, 0.111, 2.853], [10.658, 2.782, 2.535], [0.809, 6.413, 4.425], [7.867, 8.454, 6.2], [7.971, 2.916, 1.575], [5.414, 6.207, 2.565], [6.84, 5.074, 4.513], [4.024, 2.597, 2.525], [9.368, 9.482, 0.646], [1.046, 5.457, 9.733], [0.721, 7.936, 0.016], [5.199, 1.629, 4.765]], "Si": [[4.178, 2.652, 4.113], [8.261, 4.183, 4.426], [10.291, 0.065, 0.345], [0.224, 5.277, 5.432], [3.709, 8.535, 10.335], [3.892, 2.711, 0.868], [1.272, 7.241, 9.421], [8.068, 8.099, 7.895], [2.968, 4.213, 5.83], [7.75, 1.578, 0.606], [10.133, 9.224, 8.813], [0.095, 1.204, 2.789], [3.781, 0.69, 9.492], [9.299, 5.571, 7.269], [5.929, 2.688, 9.456], [9.416, 3.591, 1.851], [0.823, 1.207, 8.491], [8.998, 8.237, 1.67], [1.301, 2.17, 5.49], [2.483, 0.033, 1.308], [8.835, 6.334, 10.039], [6.006, 7.328, 9.688], [1.024, 7.787, 6.697], [8.062, 10.133, 6.464], [10.616, 4.115, 9.655], [3.71, 9.542, 3.488], [3.772, 7.989, 5.276], [5.731, 7.698, 1.924], [6.606, 5.453, 8.429], [2.13, 5.182, 0.441], [6.578, 10.027, 2.345], [0.94, 8.002, 3.961], [0.334, 7.042, 1.376], [5.241, 5.602, 4.1], [8.263, 0.938, 4.142], [5.688, 0.11, 5.206], [3.602, 6.423, 7.906], [0.071, 10.684, 5.532]]}}, "structure_relaxed_by_dft": {"cubic_cell_side_angstrom": 10.711, "positions_angstrom": {"Mg": [[6.975, 6.898, 5.546], [2.826, 9.668, 7.603], [6.105, 10.495, 8.609]], "N": [[2.948, 7.106, 9.455], [0.541, 8.936, 5.457], [5.04, 6.914, 5.123], [9.291, 4.733, 5.689], [0.115, 10.666, 9.455], [5.222, 6.48, 8.377], [5.01, 1.503, 8.766], [9.386, 6.692, 0.902], [4.094, 9.712, 9.187], [2.749, 3.742, 0.257], [7.716, 6.278, 7.334], [10.541, 8.128, 2.64], [7.143, 6.08, 9.959], [5.062, 9.128, 2.56], [5.094, 7.756, 0.296], [9.368, 4.946, 8.889], [3.391, 1.108, 0.376], [1.592, 6.038, 1.706], [3.135, 4.98, 7.223], [0.122, 6.292, 6.845], [8.815, 9.76, 7.916], [6.775, 0.354, 1.072], [4.166, 4.317, 4.529], [9.292, 7.667, 9.052], [0.91, 8.499, 8.22], [4.283, 9.735, 5.137], [2.835, 7.677, 6.709], [9.107, 0.177, 5.412], [0.809, 0.342, 1.489], [0.681, 1.083, 6.756], [0.783, 1.01, 4.326], [2.672, 8.213, 3.876], [6.529, 0.041, 6.632], [7.352, 8.369, 2.105], [6.873, 10.672, 3.907], [1.238, 3.898, 5.449]], "O": [[8.045, 2.556, 4.424], [9.27, 0.644, 2.894], [6.269, 3.896, 8.34], [7.408, 2.129, 9.795], [2.422, 0.851, 8.51], [5.313, 3.152, 0.187], [9.035, 4.657, 3.06], [10.134, 4.069, 0.474], [2.765, 9.221, 0.763], [6.738, 8.547, 8.842], [0.458, 2.737, 8.989], [9.353, 1.359, 0.373], [2.989, 2.369, 5.39], [2.997, 0.121, 2.861], [10.65, 2.783, 2.549], [0.814, 6.399, 4.427], [7.874, 8.446, 6.186], [7.964, 2.926, 1.584], [5.4, 6.201, 2.567], [6.836, 5.069, 4.511], [4.021, 2.596, 2.517], [9.35, 9.474, 0.64], [1.049, 5.445, 9.734], [0.712, 7.938, 0.008], [5.2, 1.628, 4.751]], "Si": [[4.177, 2.649, 4.107], [8.254, 4.176, 4.42], [10.276, 0.07, 0.344], [0.222, 5.263, 5.429], [3.699, 8.52, 10.327], [3.882, 2.711, 0.861], [1.278, 7.246, 9.406], [8.061, 8.089, 7.885], [2.961, 4.212, 5.817], [7.74, 1.596, 0.599], [10.116, 9.211, 8.813], [0.098, 1.199, 2.786], [3.783, 0.69, 9.479], [9.286, 5.552, 7.264], [5.924, 2.693, 9.431], [9.415, 3.598, 1.857], [0.821, 1.205, 8.485], [8.986, 8.227, 1.668], [1.3, 2.158, 5.485], [2.484, 0.036, 1.311], [8.83, 6.318, 10.026], [5.996, 7.313, 9.684], [1.02, 7.767, 6.686], [8.054, 10.129, 6.466], [10.606, 4.107, 9.646], [3.708, 9.531, 3.477], [3.773, 7.987, 5.277], [5.722, 7.69, 1.92], [6.595, 5.448, 8.408], [2.116, 5.168, 0.456], [6.566, 10.027, 2.33], [0.941, 7.991, 3.953], [0.339, 7.038, 1.371], [5.236, 5.602, 4.105], [8.256, 0.935, 4.135], [5.684, 0.109, 5.199], [3.598, 6.414, 7.894], [0.069, 10.66, 5.526]]}}, "run_times": ["melt and quench on the learned potential PET-MAD-S 1.6 (with VASP's single points, to correct its pressure), 6 runs (99 to 102 atoms): 6,723 to 10,275 s each on 4 vCPUs (AMD EPYC).", "r²SCAN+rVV10 relaxation in VASP, 6 runs (99 to 102 atoms): 279 to 562 s each on 16 vCPUs (AMD EPYC).", "r²SCAN response to a field in VASP, 4 runs (99 to 101 atoms): 363 to 1,032 s each on 16 vCPUs (AMD EPYC, Intel Xeon).", "r²SCAN+rVV10 force constants in VASP, 4 runs (99 to 101 atoms): 396 to 660 s each on 16 vCPUs (AMD EPYC, Intel Xeon).", "r²SCAN+rVV10 elastic constants in VASP, 6 runs (99 to 102 atoms): 526 to 749 s each on 16 vCPUs (AMD EPYC, Intel Xeon).", "HSE06 levels in VASP, 4 runs (99 to 101 atoms): 87 to 167 s each on 16 vCPUs (AMD EPYC, Intel Xeon).", "r²SCAN optical spectrum in VASP, 4 runs (99 to 101 atoms): 333 to 363 s each on 16 vCPUs (AMD EPYC, Intel Xeon)."]}